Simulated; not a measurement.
{"formula": "Tb7PtI12", "space_group": "R-3", "property": "lattice thermal conductivity", "of": {"temperature_K": 300}, "method": {"name": "harmonic phonons by finite displacements in r²SCAN+rVV10", "program": "Our DFT code for the forces and phonopy 4.13 for the interpolation, with our own scripts for the force constants and sums", "known_error": "In our tests of r²SCAN, 11 of 136 crystals with a measured structure had an imaginary mode, and in 7 crystals whose lowest mode was at 20i to 73i cm⁻¹, VASP's lay within 9 cm⁻¹ of it."}, "notes": ["Its magnetic state has less symmetry than its space group, as has any distortion that comes with it, which can split modes, and where it makes two kinds of one named point, the softer is listed.", "Our tests of these vibrations against measurement had no crystal with a partly filled 4f shell in the core.", "The values leave out spin–orbit coupling.", "The remaining notes are on the crystal's structure and ground state.", "Tb is calculated as trivalent, with its 4f electrons held in the core, so their moment and levels are left out. Its PAW file is pslibrary's, regenerated with an added f projector that was set by agreement with VASP.", "The ground state's values with spin–orbit coupling are our DFT code's without it, plus the changes that VASP finds in r²SCAN, since our DFT code can't add it with our PAW files that hold 4f electrons in the core.", "r²SCAN+rVV10 can choose the wrong magnetic order, or give one to a crystal that really has none."], "caution": "Some of these results are doubtful; see the notes after them.", "values": {"conductivity_W_per_m_K": null}, "structure": {"cell": {"a": 15.505, "c": 10.515}, "sites": [["Tb", "3a", 0, 0, 0], ["Tb", "18f", 0.0448, 0.1601, 0.3507], ["Pt", "3b", 0, 0, 0.5], ["I", "18f", 0.0187, 0.5869, 0.162], ["I", "18f", 0.0525, 0.1866, 0.8417]], "relaxed_in": "r²SCAN+rVV10", "starting_structure": "a calculated one from the Materials Project"}, "ground_state": {"method": "r²SCAN+rVV10", "program": "our DFT code", "energy_above_hull_meV_per_atom": 6, "magnetic_order_without_4f_moments": "antiferromagnetic"}, "notes_on_the_results": {"notes": ["No conductivity was calculated, since the Boltzmann equation needs every phonon to be real.", "With so small a gap the electrons are smeared by 0.15 eV, as a metal's are, which can put some of them across it.", "There are imaginary modes at 8 of the 8 wavevectors that were calculated. The lowest calculated mode is 40i cm⁻¹ at Γ. It has 62% of its kinetic energy on Tb and 38% on I. Tb moves furthest. So the crystal would distort at 0 K, unless zero-point motion prevents it. Heat can make such a structure stable, which harmonic phonons can't show.", "The remaining notes are on the crystal's structure and ground state.", "The spins lie 9.6 Å or more apart and hardly couple, so they would be paramagnetic at all but the lowest temperatures.", "The ground state's band edges weren't searched for again with spin–orbit coupling, so its gap with that may be too wide.", "In r²SCAN+rVV10, a gap as narrow as this crystal's is often half the real one, or less."]}, "run_times": {"this_property": ["Our DFT code, r²SCAN+rVV10 single point, 114 runs (spin-polarised): from 69 s (40 atoms, 32 k-points) to 19 min (80 atoms, 16 k-points) on 16 vCPUs, summing to 11 h.", "Our DFT code, r²SCAN+rVV10 single point, 177 runs (80 atoms, 16 k-points, spin-polarised): 2.1 to 12 min each on 32 vCPUs, summing to 19 h.", "phonopy, phonon spectrum and thermal properties from given force constants (20 atoms): 5 s on 4 vCPUs (AMD EPYC).", "phonopy, phonon density of states from given force constants (20 atoms): 2 s on 4 vCPUs (AMD EPYC).", "Together these used 799 vCPU-hours."]}}